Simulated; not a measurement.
{"formula": "K2Ga3", "space_group": "I4/mmm", "property": "infrared spectrum", "method": {"name": "r²SCAN, from the harmonic vibrations at Γ and the Born charges", "program": "dft", "known_error": "In our tests of r²SCAN on 200 measured infrared and Raman lines of 41 crystals, half of the frequencies were within 1.6% and nine in ten within 7%, soft ones worst, but no intensity was compared with a measurement."}, "notes": ["By symmetry, the optical modes are 3A1g + 2B1g + B2g + 4Eg, seen in Raman spectra alone; 3A2u + 4Eu, seen in infrared spectra alone; and A2g + B2u, seen in neither.", "The lines are at their harmonic, transverse frequencies. Stability away from Γ wasn't calculated. Intensities are areas, averaged over directions and for a mole of the formula as it's written. A relative one has the largest as 100, and is null where symmetry forbids the line. Brackets give the direction of the field that is absorbed. Only the main shares of the kinetic energy are given."], "values": {"infrared_active_lines": 7, "strongest_line_cm-1": 93, "its_intensity_km_per_mol": 125, "total_intensity_km_per_mol": 302, "highest_polar_longitudinal_frequency_cm-1": 200, "lines": [{"frequency_cm-1": 43, "symmetry": "Eg", "relative_intensity": null, "raman_active": true, "kinetic_energy": "K 58%, Ga 42%"}, {"frequency_cm-1": 57, "symmetry": "B2u", "relative_intensity": null, "raman_active": false, "kinetic_energy": "Ga 100%"}, {"frequency_cm-1": 73, "symmetry": "Eu (⊥ c)", "relative_intensity": 7, "raman_active": false, "kinetic_energy": "Ga 72%, K 28%"}, {"frequency_cm-1": 81, "symmetry": "B1g", "relative_intensity": null, "raman_active": true, "kinetic_energy": "K 100%"}, {"frequency_cm-1": 85, "symmetry": "A2u (∥ c)", "relative_intensity": 71, "raman_active": false, "kinetic_energy": "K 73%, Ga 27%"}, {"frequency_cm-1": 85, "symmetry": "Eg", "relative_intensity": null, "raman_active": true, "kinetic_energy": "Ga 55%, K 45%"}, {"frequency_cm-1": 89, "symmetry": "A2g", "relative_intensity": null, "raman_active": false, "kinetic_energy": "Ga 100%"}, {"frequency_cm-1": 93, "symmetry": "Eu (⊥ c)", "relative_intensity": 100, "raman_active": false, "kinetic_energy": "K 74%, Ga 26%"}, {"frequency_cm-1": 107, "symmetry": "A2u (∥ c)", "relative_intensity": 5, "raman_active": false, "kinetic_energy": "K 100%"}, {"frequency_cm-1": 119, "symmetry": "Eg", "relative_intensity": null, "raman_active": true, "kinetic_energy": "K 59%, Ga 41%"}, {"frequency_cm-1": 124, "symmetry": "Eu (⊥ c)", "relative_intensity": 5, "raman_active": false, "kinetic_energy": "K 70%, Ga 30%"}, {"frequency_cm-1": 143, "symmetry": "A1g", "relative_intensity": null, "raman_active": true, "kinetic_energy": "K 86%"}, {"frequency_cm-1": 152, "symmetry": "Eg", "relative_intensity": null, "raman_active": true, "kinetic_energy": "Ga 62%, K 38%"}, {"frequency_cm-1": 173, "symmetry": "A1g", "relative_intensity": null, "raman_active": true, "kinetic_energy": "Ga 86%"}, {"frequency_cm-1": 180, "symmetry": "B2g", "relative_intensity": null, "raman_active": true, "kinetic_energy": "Ga 100%"}, {"frequency_cm-1": 189, "symmetry": "A2u (∥ c)", "relative_intensity": 0, "raman_active": false, "kinetic_energy": "Ga 100%"}, {"frequency_cm-1": 198, "symmetry": "Eu (⊥ c)", "relative_intensity": 53, "raman_active": false, "kinetic_energy": "Ga 99%"}, {"frequency_cm-1": 210, "symmetry": "B1g", "relative_intensity": null, "raman_active": true, "kinetic_energy": "Ga 100%"}, {"frequency_cm-1": 278, "symmetry": "A1g", "relative_intensity": null, "raman_active": true, "kinetic_energy": "Ga 100%"}]}, "structure": {"cell": {"a": 6.1, "c": 14.677}, "sites": [["K", "4d", 0, 0.5, 0.25], ["K", "4e", 0, 0, 0.3907], ["Ga", "4e", 0, 0, 0.1387], ["Ga", "8i", 0.2943, 0, 0]], "relaxed_in": "r²SCAN", "starting_structure": "a calculated one from the Materials Project"}, "ground_state": {"method": "r²SCAN", "program": "dft", "energy_above_hull_meV_per_atom": 0, "magnetic_order": "none"}, "notes_on_the_results": {"notes": ["The Born charges, as means over directions and each element's atoms, are 1.04 for K and −0.69 for Ga. A line's dipole needn't follow from the mean Born charges, since their principal values run from 0.72 to 1.53 for K and from −1.57 to 0.54 for Ga.", "The remaining notes are on the crystal's structure and ground state.", "At its size, the gap in r²SCAN is typically 20 to 40% too narrow, by our tests, and can be under half the real one."]}, "run_times": {"this_property": ["r²SCAN DFPT Γ-point phonons, permittivity and Born charges with their ground state (10 atoms, 147 k-points, 12×12×12 k-mesh for the density and further k-points of its own for the field's response): 3.6 min on 16 vCPUs (AMD EPYC)."]}}